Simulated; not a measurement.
{"property": "capture of carriers at a defect's level", "host": "zinc-blende GaP", "formula": "GaP", "space_group": "F-43m", "defect": "Ir on a site of Ga", "symbol": "Ir_Ga", "level": "(-1/-2)", "series": ["Capture at the levels of Ir_Ga in zinc-blende GaP", "Capture at the (-1/-2) level of Ir_Ga in zinc-blende GaP, alone and with a neighbouring defect", "Capture at the (-1/-2) level of defects on a site of Ga in zinc-blende GaP", "Capture at the (-1/-2) level of Ir on a cation's site, in several hosts"], "method": "Every value is calculated by DFT, and not measured, in our plane-wave PAW DFT code. Each is under its method's name: the screened hybrid HSE06; DD-r²SCAN, which is r²SCAN with a share of 1/ε∞ = 0.107 of unscreened exact exchange; the middle-range hybrid HISS; or plain r²SCAN, whose gap is too narrow. The cell has 216 sites, on r²SCAN's lattice, with one mean-value k-point and smooth cutoffs centred on 330 eV (HSE06 and HISS) and 570 eV (DD-r²SCAN and r²SCAN). Each charge's start came from a search of many sites, shapes and spins in r²SCAN and HSE06. HSE06 relaxed those starts. To find two states that a downhill path joins, one charge's structure is then given the other charge and relaxed. Each method relaxed both states at those spins, and followed each along the line through the minima, with closed shells kept unpolarised. Lower electronic states were searched for at both minima's structures, and not at the other points. The points take a looser SCF tolerance than the default, which moved a test's energy by under 0.2 meV. Where the carrier leaves its orbital on the defect, the difference of the two curves is extended as a straight line. Levels have Kumagai and Oba's correction (Phys. Rev. B 89, 195205), and count from that method's own band edges. The ions beyond the cell are added, as a second vibration that a point charge displaces, to the relaxation energies, Huang–Rhys factors, light, barriers and cross-sections. Cross-sections follow Alkauskas, Yan and Van de Walle (Phys. Rev. B 90, 075202), on each method's anharmonic curves. All take HSE06's electron–phonon coupling with the bands within 26 meV of the edge, uncorrected for the cell's charge, and a point charge's Sommerfeld factor at HSE06's harmonic mean mass. That analysis is by our own code. There is no spin–orbit coupling, dispersion term, vibrational entropy or narrowing of the gap by vibrations.", "lab_check": {"result": "This kind missed most of the marks that were set before it was compared with measurements. Only its levels passed. The figures are HSE06's, mostly for Si, Ge and GaN, and no gate oxide or silicon nitride was checked.", "levels": "Passed in HSE06 and DD-r²SCAN, and missed in the other two. 55 of 57 were found, and missed by 0.13 eV on average (10% of the gap), and by up to 0.67. DD-r²SCAN's missed by 0.13, HISS's by 0.18 and r²SCAN's by 0.28. Differences within a host missed by 0.14 eV, which is 90% of their mean size, though those over 0.2 eV had the right sign in 93% of pairs. The only three in oxides (Ga₂O₃ and ZnO) were all about 0.4 eV too shallow (34 to 71% of their depth). HSE06's gaps of GaN and AlN are 8% too narrow, and the other hybrids' 5 to 16% too wide. Oxides' gaps may be further off.", "relaxation_energies": "Missed. 20 were too large by 0.17 eV on average (53% of the measured mean), as an offset and not a factor, and the other hybrids' were larger still. In GaN about 0.07 eV of that comes from how the measured ones are defined. Changes within a host were good to 28%, and those over 0.1 eV had the right sign in 96% of pairs. Ten phonon energies were 37% too low, largely as they leave out the ions beyond the cell.", "light": "Missed. All 16 energies were too low, by 0.45 eV on average (17%; DD-r²SCAN's missed by 12% and HISS's by 11%) and by up to 1.3 in ZnO, though changes over 0.2 eV within a host all had the right sign. Ten widths in GaN were within 11% on average, but their order was unreliable.", "cross_sections": "Missed badly. 30 of 44 got a value. The 16 that release under three times their relaxation energy were off by a median factor of 10, and by up to 10⁵. The other 14 were off by a median factor of about 6,000, and by up to 10¹⁰ or more, nearly all too low, as were all 7 at attractive centres.", "barriers": "Missed. The cross-sections' own had a value for only 11, which missed by 0.02 eV on average, or as much as their size. Of the 16 classical barriers on the curves, 8 were under 0.1 eV, and the rest were 0.12 to 2.3 eV. So a high barrier or a small cross-section here doesn't show that the real capture is slow."}, "known_error": "A random sample, of 69 levels of 25 defects, was repeated in HSE06 in a cell about twice as large, at one k-point. In gaps over 2 eV the levels moved by 0.3% of the gap on average, the relaxation energies by 1.5% of their mean and the barriers by 5% of theirs. In narrower gaps those were 1.3%, 7% and 27%, the last mostly in a few cases. Cross-sections typically moved under twofold, but at worst by over 10⁵ (in Ge). By the later, fuller set of those repeats, about one in nine distances between the minima, and one in seven Huang–Rhys factors, moved by 10% or more. Searching 26 crossings in all coordinates changed their barriers by about 20% of their mean, and lowered 5 by over 0.1 eV. In a small cell, VASP's HSE06 repeated 172 sums of the two relaxation energies to 0.3% of their mean in the wider gaps, and to 0.5% in the narrower. In one more it ended in another electronic state, and was 55% higher. A barrier that rests on an extended curve is rough. Searching 47 defects again, with three times the random moves, found a state that was over 0.1 eV lower at 5 of their 154 stable charges (3%), all in oxides.", "definitions": "Q is the mass-weighted distance along the straight line from the higher charge's minimum (x = 0) to the lower's (x = 1). A charge's relaxation energy is its energy at the other's structure above its own minimum. Its phonon energy is from the cell's curvature along Q about that minimum, and its Huang–Rhys factor counts the phonons in its relaxation. A barrier on the curves is the least classical energy at which the two states meet, with the carrier at its band's edge. Tunnelling or a crossing off the line can make a real activation energy far lower, and a repulsive centre's field adds to it. Marcus's is (released − λ)²/4λ, for the mean relaxation energy λ, where the two are within twofold. A capture is inverted if it releases more than the final charge's relaxation energy. Light's energies are vertical ones, between the level and that band's edge. They're given where they lie in the gap and both charges keep the carrier on the defect, and don't show that it glows. A width is at half height, for a Gaussian. It takes one vibration along the line for all those in the cell, and so is narrower than they would give wherever soft and stiff ones both take part. A cross-section is for direct capture by many phonons alone, into one final structure, and is the coefficient over √(3kT/m), with the density-of-states mass. It leaves out capture through excited or hydrogen-like states, other vibrations, Auger capture and light, so a real one can be far larger. The carrier is taken to be in its band, though many oxides trap holes by themselves. A host's atom between the sites, with an empty site beside it, has sometimes just swung aside by about 1 Å, with its bonds whole. A small v is a vacancy.", "notes_with_values_in_HSE06_unless_they_name_another_method": ["Some of these results are doubtful; see the notes after them."], "band_gap_eV": {"HSE06": 2.26, "DD-r²SCAN": 2.35, "HISS": 2.54, "r²SCAN": 1.85}, "level_above_valence_band_eV": {"HSE06": 1.85, "DD-r²SCAN": 1.87, "HISS": 2.14, "r²SCAN": 1.55}, "distance_between_the_minima_u½Å": {"HSE06": 2.74, "DD-r²SCAN": 2.62, "HISS": 2.64, "r²SCAN": 2.52}, "longest_move_of_an_atom_Å": {"HSE06": 0.14, "DD-r²SCAN": 0.14, "HISS": 0.14, "r²SCAN": 0.13}, "part_of_each_relaxation_energy_from_ions_beyond_the_cell_eV": 0.02, "states": [{"charge": -1, "net_spin_μB": 3, "structure_in_HSE06": "One Ir lies on a 4-fold site of Ga, with 4 P at 2.30 Å.", "relaxation_energy_eV": {"HSE06": 0.21, "DD-r²SCAN": 0.21, "HISS": 0.22, "r²SCAN": 0.19}, "phonon_energy_meV": {"HSE06": 15, "DD-r²SCAN": 15, "HISS": 15, "r²SCAN": 15}, "Huang_Rhys_factor": {"HSE06": 13.0, "DD-r²SCAN": 13.0, "HISS": 13.0, "r²SCAN": 12.0}}, {"charge": -2, "net_spin_μB": 2, "structure_in_HSE06": "One Ir lies on a 4-fold site of Ga, with 4 P at 2.29 to 2.30 Å.", "relaxation_energy_eV": {"HSE06": 0.2, "DD-r²SCAN": 0.2, "HISS": 0.21, "r²SCAN": 0.18}, "phonon_energy_meV": {"HSE06": 14, "DD-r²SCAN": 15, "HISS": 15, "r²SCAN": 15}, "Huang_Rhys_factor": {"HSE06": 13.0, "DD-r²SCAN": 12.0, "HISS": 13.0, "r²SCAN": 11.0}}], "electron_capture": {"reaction": "Ir_Ga(-1) + e⁻ → Ir_Ga(-2)", "centre": "repulsive", "energy_released_eV": {"HSE06": 0.41, "DD-r²SCAN": 0.48, "HISS": 0.4, "r²SCAN": 0.3}, "barrier_rests_on_an_extended_curve_in": "HSE06, DD-r²SCAN, HISS and r²SCAN", "barrier_on_the_curves_eV": {"HSE06": 0.06, "HISS": 0.05, "r²SCAN": 0.02}, "Marcus's_barrier_eV": {"HSE06": 0.05, "DD-r²SCAN": 0.1, "HISS": 0.04, "r²SCAN": 0.02}, "emitted_light_eV": {"HSE06": 0.21, "DD-r²SCAN": 0.28, "HISS": 0.19, "r²SCAN": 0.12}, "its_width_at_0_K_eV": {"HSE06": 0.14, "DD-r²SCAN": 0.14, "HISS": 0.14}, "absorbed_light_that_frees_the_carrier_eV": {"HSE06": 0.62, "DD-r²SCAN": 0.69, "HISS": 0.62, "r²SCAN": 0.49}, "direct_multiphonon_cross_section_at_300_K_cm²": {"HSE06": 4.1e-17, "DD-r²SCAN": 9.2e-18, "HISS": 5.9e-17, "r²SCAN": 1.1e-16}, "its_range_among_the_hybrids_in_decades": 0.8, "in_HSE06": {"coupling_eV_per_u½Å": 0.0097, "coupling_taken_at": "Ir_Ga(-2)", "Sommerfeld_factor_at_300_K": 0.027, "coefficient_at_300_K_cm³_per_s": 7.7e-10, "cross_section_cm²": {"150 K": 4.8e-18, "450 K": 1e-16}, "its_activation_energy_near_300_K_eV": 0.07}}, "hole_capture": {"reaction": "Ir_Ga(-2) + h⁺ → Ir_Ga(-1)", "centre": "attractive", "energy_released_eV": {"HSE06": 1.85, "DD-r²SCAN": 1.87, "HISS": 2.14, "r²SCAN": 1.55}, "barrier_rests_on_an_extended_curve_in": "r²SCAN", "barrier_on_the_curves_eV": {"HSE06": "over 2.5", "DD-r²SCAN": "over 2.5", "HISS": "over 2.5", "r²SCAN": "over 2.5"}, "Marcus's_barrier_eV": {"HSE06": "over 2.5", "DD-r²SCAN": "over 2.5", "HISS": "over 2.5", "r²SCAN": "over 2.5"}, "emitted_light_eV": {"HSE06": 1.63, "DD-r²SCAN": 1.67, "HISS": 1.92, "r²SCAN": 1.36}, "its_width_at_0_K_eV": {"HSE06": 0.15, "DD-r²SCAN": 0.15, "HISS": 0.15, "r²SCAN": 0.14}, "absorbed_light_that_frees_the_carrier_eV": {"HSE06": 2.05, "DD-r²SCAN": 2.07, "HISS": 2.35, "r²SCAN": 1.72}, "doubts_on_the_cross_section": "In HSE06 the capture releases over three times its relaxation energy, where one vibration gives far too little, and other routes usually take over. An attractive centre often captures much faster through its hydrogen-like states.", "direct_multiphonon_cross_section_at_300_K_cm²": {"HSE06": "under 1e-24", "DD-r²SCAN": "under 1e-24", "HISS": "under 1e-24", "r²SCAN": "under 1e-24"}, "in_HSE06": {"coupling_eV_per_u½Å": 0.014, "coupling_taken_at": "Ir_Ga(-1)", "Sommerfeld_factor_at_300_K": 14.0}}, "agreement_between_methods": {"the_level_lies": {"in the gap's upper half": "HSE06, DD-r²SCAN, HISS and r²SCAN"}, "the_lower_barrier_on_the_curves_is": {"the electron's": "HSE06, DD-r²SCAN, HISS and r²SCAN"}, "the_electron's_capture_is": {"inverted": "HSE06, DD-r²SCAN, HISS and r²SCAN"}, "the_hole's_capture_is": {"inverted": "HSE06, DD-r²SCAN, HISS and r²SCAN"}, "range_of_λ_among_the_hybrids_as_percent_of_its_mean": 7}, "atoms_in_HSE06": {"orbital_that_takes_the_carrier": "By Löwdin's projections at x = 0.5 and one k-point, which can make like atoms differ, it has 38% on Ir1 (mostly d) and 19% on P1 (mostly p), and 5% on the half of the atoms that is furthest from the defect.", "bonds_and_near_distances_that_change_most_Å_from_-1_to_-2": ["Ga6–P1 2.348 → 2.313", "Ga5–P1 2.348 → 2.313", "Ga4–P1 2.348 → 2.314", "Ga1–P2 2.347 → 2.322", "Ga2–P4 2.347 → 2.323", "Ga3–P3 2.347 → 2.323"], "columns": "atom | place at x = 0, in Å from the defect's middle | move to x = 1, in Å | moments at x = 0 and 1, in μB | Bader charges likewise", "nearest_atoms": ["Ir1 | 0.00 0.00 0.00 | -0.08 0.08 -0.08 | 1.32 0.91 | -0.20 -0.33", "P1 | -1.33 1.33 -1.33 | -0.08 0.08 -0.07 | 0.18 0.07 | -0.70 -0.79", "P2 | 1.33 -1.33 -1.33 | -0.02 0.02 0.08 | 0.19 0.13 | -0.71 -0.67", "P3 | -1.33 -1.33 1.33 | 0.08 0.02 -0.02 | 0.19 0.13 | -0.71 -0.67", "P4 | 1.33 1.33 1.33 | -0.02 -0.08 -0.02 | 0.19 0.13 | -0.71 -0.67", "Ga1 | 2.71 -2.71 -0.02 | 0.00 0.00 -0.01 | 0.04 0.01 | 0.95 0.93", "Ga2 | 2.71 0.02 2.71 | 0.00 0.01 0.00 | 0.04 0.01 | 0.95 0.94", "Ga3 | -0.02 -2.71 2.71 | -0.01 0.00 0.00 | 0.04 0.01 | 0.95 0.93", "Ga4 | -0.02 2.71 -2.71 | -0.02 0.02 -0.02 | 0.04 0.03 | 0.95 0.95", "Ga5 | -2.71 0.02 -2.71 | -0.02 0.02 -0.02 | 0.04 0.03 | 0.95 0.95", "Ga6 | -2.71 2.71 -0.02 | -0.02 0.02 -0.02 | 0.04 0.03 | 0.95 0.95"]}, "curves_in_HSE06": {"columns": "x | Q in u½Å | the cell's energy in eV above its own minimum, of Ir_Ga(-1) | of Ir_Ga(-2). Brackets mark a point that the curve leaves out, as one charge's electrons are changing their state there or before it, and a dash one that wasn't obtained.", "points": ["-3.73 | -10.21 | 2.582 | –", "-2.71 | -7.42 | 1.392 | –", "-1.77 | -4.84 | 0.599 | –", "-0.86 | -2.36 | 0.141 | (0.392)", "0.00 | 0.00 | 0.000 | 0.177", "0.25 | 0.68 | 0.012 | 0.100", "0.50 | 1.37 | 0.048 | 0.045", "0.75 | 2.05 | 0.106 | 0.011", "1.00 | 2.74 | 0.188 | 0.000", "1.87 | 5.12 | 0.643 | 0.145", "2.77 | 7.59 | 1.377 | 0.601", "3.71 | 10.15 | 2.393 | 1.392", "4.72 | 12.92 | 3.764 | 2.582"]}, "host_crystal": {"primitive_cell_Å": ["2.7260 -2.7260 0.0000", "-2.7260 0.0000 -2.7260", "2.7260 2.7260 0.0000"], "supercell_matrix": [[-3, -6, -3], [-3, 0, 3], [-3, 0, -3]], "nearest_image_Å": 16.4, "means_over_directions_in_r²SCAN": {"optical_permittivity": 9.38, "static_permittivity": 11.4, "mean_longitudinal_optical_phonon_meV": 49}, "masses_of_one_band_and_valley_in_HSE06": {"electron": {"density_of_states": 0.38, "harmonic_mean": 0.3}, "hole": {"density_of_states": 0.66, "harmonic_mean": 0.23}}}, "notes_on_the_results": {"notes_with_values_in_HSE06_unless_they_name_another_method": ["In the search for starts Ir_Ga(-1) had another spin within 0.1 eV, so its spin is undecided.", "In this host bonds that should be equal can come out slightly unequal. "]}, "run_times": ["HSE06 relaxation and search for lower electronic states in our DFT code, 3 runs (216 atoms): 37 to 46 s each on one H100.", "HSE06 in our DFT code: both charges' relaxations, the points of both curves, and the searches for lower electronic states (216 atoms): 392 s on one H100.", "HSE06 relaxation of the perfect supercell, and band edges in the primitive cell, in our DFT code (216 atoms): 15 s on one H200.", "HSE06 electron–phonon couplings with the band edges in our DFT code (216 atoms): 390 s on one H100.", "DD-r²SCAN in our DFT code: both charges' relaxations, the points of both curves, and the searches for lower electronic states (216 atoms): 881 s on one H100.", "DD-r²SCAN relaxation of the perfect supercell, and band edges in the primitive cell, in our DFT code (216 atoms): 18 s on one H100.", "HISS in our DFT code: both charges' relaxations, the points of both curves, and the searches for lower electronic states (216 atoms): 481 s on one H100.", "HISS relaxation of the perfect supercell, and band edges in the primitive cell, in our DFT code (216 atoms): 50 s on one H200.", "r²SCAN in our DFT code: both charges' relaxations, the points of both curves, and the searches for lower electronic states (216 atoms): 4,103 s on 32 vCPUs (AMD EPYC 9755).", "r²SCAN relaxation of the perfect supercell, and band edges in the primitive cell, in our DFT code (216 atoms): 66 s on 32 vCPUs (AMD EPYC 9755)."]}